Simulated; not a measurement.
{"material": "amorphous Si₅₅H₃₇N₈ at 1.890 g/cm³", "nominal_atomic_percent": {"H": 37.0, "N": 8.0, "Si": 55.0}, "how_its_cells_were_made": "Learned potentials (NEPs) cooled 6 melts of about 137 atoms (starting temperature 2400 to 2700 K) at 5.5 to 96 K/ps, at the stated density. Of several coolings of each, the amorphous one of lowest energy was annealed by the learned potential PET-MAD. The amorphous ones were 5 from NEP89 and 1 from the NEP fitted to PBEsol. VASP, in r²SCAN+rVV10 without spin, then relaxed each glass's atoms at 0 K. Springs hindered gas molecules from forming while it was hot. The density is an input. So fast a quench leaves far more dangling bonds than a real film has, and the composition may really crystallise or unmix.", "cell": "Number 4 of 6. One cell's values scatter about the glass's.", "atoms_in_the_cell": {"H": 51, "N": 11, "Si": 75}, "structure": {"method": "A learned potential's quench, last relaxed in r²SCAN+rVV10 by our DFT code.", "cubic_cell_side_angstrom": 12.664, "positions_angstrom": {"H": [[10.74, 8.09, 2.72], [2.42, 4.21, 10.0], [9.15, 0.18, 11.82], [10.04, 10.65, 10.4], [4.87, 7.66, 9.49], [6.59, 9.54, 12.53], [5.12, 11.78, 12.13], [4.44, 10.83, 7.89], [12.17, 9.56, 10.22], [12.07, 1.61, 9.07], [7.06, 11.82, 10.67], [6.88, 8.44, 2.86], [2.6, 6.08, 8.62], [11.08, 7.39, 12.47], [3.44, 1.71, 8.37], [8.37, 10.89, 0.48], [1.09, 7.39, 12.58], [1.85, 6.48, 10.9], [12.62, 6.85, 3.33], [4.29, 8.33, 3.7], [4.45, 10.72, 10.08], [1.46, 11.54, 9.53], [7.9, 1.28, 10.0], [10.82, 11.96, 7.25], [10.34, 2.11, 11.01], [1.26, 4.91, 7.17], [3.39, 7.51, 11.38], [12.06, 9.84, 3.62], [7.42, 6.57, 1.58], [5.77, 8.38, 11.66], [4.05, 7.96, 0.17], [10.5, 1.35, 7.75], [9.18, 5.92, 12.41], [10.3, 6.62, 9.16], [2.68, 6.36, 5.89], [5.48, 9.66, 1.97], [5.23, 5.0, 10.24], [12.37, 6.43, 1.77], [8.47, 3.71, 11.36], [11.87, 6.06, 7.38], [12.62, 9.15, 1.1], [6.63, 5.72, 12.13], [10.04, 0.17, 9.57], [8.77, 7.2, 3.57], [11.74, 10.99, 12.36], [8.89, 8.29, 0.26], [8.17, 5.64, 9.98], [7.31, 2.62, 7.61], [0.24, 6.29, 9.17], [3.99, 4.63, 11.87], [1.57, 9.15, 9.85]], "N": [[1.8, 8.45, 4.51], [1.85, 8.47, 9.16], [0.43, 6.61, 2.46], [1.48, 11.04, 3.22], [4.93, 5.67, 1.45], [9.71, 1.99, 7.79], [2.18, 5.19, 0.88], [5.95, 9.37, 11.76], [2.51, 8.76, 1.89], [3.93, 7.2, 12.17], [3.01, 6.19, 3.31]], "Si": [[10.28, 0.62, 10.95], [9.56, 7.75, 9.82], [12.05, 6.52, 5.97], [10.7, 8.45, 5.95], [9.03, 10.83, 3.69], [8.17, 4.15, 9.96], [1.05, 3.44, 7.2], [5.02, 6.13, 6.74], [7.55, 7.89, 4.09], [10.81, 10.45, 7.36], [1.56, 3.65, 0.33], [1.07, 10.0, 4.52], [1.14, 0.21, 6.76], [5.72, 3.42, 3.79], [6.59, 5.52, 0.94], [1.28, 8.66, 0.64], [2.63, 1.52, 3.23], [4.29, 9.61, 7.03], [3.13, 0.8, 5.53], [6.95, 12.41, 7.58], [9.94, 0.71, 2.09], [8.28, 10.44, 7.37], [12.35, 3.08, 9.07], [3.71, 5.67, 0.22], [2.03, 9.0, 7.51], [9.64, 7.29, 12.12], [5.14, 3.91, 7.36], [9.08, 2.83, 2.65], [9.18, 4.91, 6.41], [4.66, 10.5, 11.54], [3.17, 1.94, 0.9], [7.54, 9.93, 5.23], [3.22, 2.51, 7.11], [2.93, 7.91, 3.31], [12.16, 12.37, 11.95], [1.61, 6.79, 9.47], [10.09, 0.12, 4.38], [10.54, 4.63, 2.36], [1.57, 12.08, 10.92], [2.82, 1.35, 11.22], [10.67, 9.17, 3.74], [12.27, 0.69, 5.03], [5.31, 12.63, 5.84], [6.98, 3.4, 1.75], [2.43, 10.47, 12.33], [5.16, 1.8, 10.83], [8.83, 7.25, 6.55], [4.56, 5.43, 3.12], [5.52, 1.91, 0.58], [8.27, 11.78, 1.67], [6.27, 1.13, 4.07], [5.84, 3.78, 9.63], [6.89, 4.37, 5.76], [10.83, 9.7, 9.58], [10.92, 4.73, 4.76], [1.2, 3.34, 3.45], [9.93, 3.6, 8.41], [5.29, 10.48, 5.01], [5.52, 7.92, 8.17], [7.81, 8.36, 8.34], [6.73, 0.35, 9.85], [1.69, 5.42, 2.52], [8.44, 1.75, 4.68], [12.47, 3.04, 5.26], [2.68, 10.52, 2.01], [4.87, 10.82, 2.7], [6.12, 0.04, 2.0], [1.57, 7.38, 5.92], [12.36, 3.1, 1.67], [8.23, 1.62, 7.0], [12.15, 0.77, 1.35], [5.99, 6.31, 4.69], [0.57, 10.62, 6.7], [1.47, 3.26, 10.68], [0.83, 0.05, 3.13]]}}, "density": {"method": "It's an input.", "g_per_cm3": 1.89}, "pressure": {"method": "The static pressure at that density, in r²SCAN+rVV10 by our DFT code.", "known_error": "It was within 1.5 GPa of VASP's in 19 films. It depends on the quench, and isn't a prediction of a deposited film's stress.", "gpa": 0.7}, "thermal_conductivity": {"method": "Calculated by the harmonic theory of Allen and Feldman, in r²SCAN+rVV10 without spin, by our plane-wave PAW DFT code. That relaxed the cell's atoms again at its volume, to 0.003 eV/Å, and found its force constants by perturbation theory, at 500 eV and the k-point (¼, ¼, ¼). They were interpolated to 4×4×4 wavevectors. The long-ranged forces of the Born charges are left out in this cell, where the filled and empty levels at that k-point, which may be a defect's, lie within 0.5 eV, and the levels there are smeared by 0.05 eV. A mode's diffusivity sums its couplings to the others by the heat flux, and we gave that sum's delta function a Gaussian's standard deviation of 1.1 meV, which is four spacings of the lower half of the modes. The modes have Bose–Einstein statistics, and the structure is frozen at every temperature. Anharmonicity, the long free paths of sound waves, any electrons' heat and a film's interfaces are left out.", "known_error": "It failed its check, and can read far too low. For 17 films of silicon nitride, silicon and carbon at room temperature, it gave a median 0.7 of the measured value, and 0.4 to 1.0 for eight in ten. It told them apart no better than one constant does. Hydrogenated silicon came out at a third of the measured value, and a bulk diamond-like carbon at under a tenth. Three carbon films read 0.8 to 1.5 at room temperature, and 0.4 to 0.9 at 100 K.", "at_300_k_w_per_m_k": 0.467, "along_x_y_and_z_at_300_k_w_per_m_k": [0.53, 0.479, 0.391], "by_temperature_w_per_m_k": {"100 K": 0.293, "150 K": 0.372, "200 K": 0.418, "250 K": 0.448, "300 K": 0.467, "400 K": 0.489, "500 K": 0.501, "600 K": 0.508}}, "run_times": ["r²SCAN+rVV10 relaxation, perturbation theory and Allen–Feldman sums in our DFT code (137 atoms): 2,435 s on 16 vCPUs (AMD EPYC)."]}